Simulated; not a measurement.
{"formula": "TbP", "space_group": "Fm-3m", "property": "orbital make-up of the electronic states", "method": {"name": "r²SCAN, with Löwdin's projections of the states", "program": "our DFT code", "known_error": "In our tests on 61 crystals, our DFT code and VASP agreed within 0.05 eV on a centre and 1 point on a share nine times in ten, but another choice of orbitals often changes a share by 10 to 60% of itself, and typically moves a centre by 0.1 eV, or by 0.3 for an early metal's d and 0.7 for a metal's p."}, "notes": ["Our DFT code projects the states on free atoms' orbitals, made orthogonal by Löwdin's method, and our own script averages over energy, so counts and shares are approximate.", "A shell's centre is the mean energy of the middle 80% of its filled states, over all its element's atoms, and its marks are the means around their 10% and 90% points. Its count includes its share of the bonds, so a formally empty shell has one too.", "Energies are from the Fermi level, and states are counted down to −17 eV. A shell may have gaps between its marks, so its centre is a mean and needn't be a level. Weight in a distant band can pull a mark far out, and the centre too.", "Densities of states are of both spins, and are converged to about 5%, except beside narrow peaks and in dips. Those at the Fermi level are averaged over about 0.1 eV, so beside a steep edge they take in its tail.", "The rest of the states lies in shells that aren't named, such as most elements' outer s, or in no orbital, as between the atoms. Most metals' empty p shells aren't projected on, so their neighbours' counts and shares take in part of that weight.", "The d shell of Tb is wide enough to take in part of the neighbours' states, so its weight in the filled states and at the Fermi level can be too high.", "The remaining notes are on the crystal's structure and ground state.", "Tb is calculated as trivalent, with its 4f electrons held in the core, so their moment and levels are left out. Its PAW file is pslibrary's, regenerated with an added f projector that was set by agreement with VASP."], "structure": {"cell": {"a": 5.698}, "sites": [["Tb", "4a", 0, 0, 0], ["P", "4b", 0.5, 0.5, 0.5]], "relaxed_in": "r²SCAN", "starting_structure": "a measured one from the Crystallography Open Database"}, "values": {"filled_shells": {"Tb 5d": {"electrons_per_atom": 2.0, "centre_eV": null, "lower_mark_eV": null, "upper_mark_eV": -1.2}, "P 3p": {"electrons_per_atom": 3.9, "centre_eV": -2.14, "lower_mark_eV": -3.5, "upper_mark_eV": -1.1}}, "states_at_the_fermi_level_per_eV_per_atom": 0.082, "mean_states_per_eV_per_atom_in_ranges_from_the_fermi_level": {"−1.5 to 0 eV": 0.4, "−0.3 to 0 eV": 0.079, "0 to 0.3 eV": 0.077, "0 to 1.5 eV": 0.16}, "shares_at_the_fermi_level_percent": {"P 3p": 51, "Tb 5d": 46, "the rest": 3}, "states_at_the_fermi_level_per_eV_per_atom_of_its_element": {"Tb 5d": 0.076, "P 3p": 0.084}}, "ground_state": {"method": "r²SCAN", "program": "our DFT code", "energy_above_hull_meV_per_atom": 0, "magnetic_order_without_4f_moments": "none"}, "notes_on_the_results": {"notes": ["Part of Tb 5d lies far down, among the s bands, which pull its lower mark down to −8.9 eV, and can pull its centre too, which comes out at −2.83 eV, so neither is given as a value.", "Within 1.5 eV of the Fermi level the density of states, per eV and atom and averaged over about 0.1 eV, is highest (0.96) at the lower end of that range. Within 1.5 eV of the Fermi level it is lowest (0.076) at +0.05 eV."]}, "run_times": {"this_property": ["Our DFT code, r²SCAN single point with density of states (2 atoms, 11×11×11 k-mesh, 20×20×20 k-mesh for the density of states): 4 s on 4 vCPUs (AMD EPYC)."]}}